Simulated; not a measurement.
{"formula": "MgInSb", "space_group": "Pnma", "property": "band gap", "method": {"name": "HSE06, without phonons or spin–orbit coupling, but for the values that name the coupling", "program": "dft"}, "notes": ["HSE06's band edges were sought on its k-mesh, at points where the ground state's bands lie at or near their edges, and where its own levels pointed to a narrower gap. So a place that symmetry doesn't fix is usually taken from those bands, and is only rough.", "The change that spin–orbit coupling makes to the gap is from HSE06 made self-consistent with it.", "Coordinates of k are in the reciprocal axes of the conventional cell."], "structure": {"cell": {"a": 9.258, "b": 4.748, "c": 7.586}, "sites": [["Mg", "4c", 0.1295, 0.25, 0.0726], ["In", "4c", 0.0554, 0.25, 0.6145], ["Sb", "4c", 0.3204, 0.25, 0.3654]], "relaxed_in": "r²SCAN+rVV10", "starting_structure": "a calculated one from the Alexandria database"}, "values": {"band_gap_eV": 0.33, "gap_type": "indirect", "valence_top_at": "near k = (0, 0.2, 0)", "conduction_bottom_at": "near k = (0, 0.49, 0.37)", "least_direct_gap_eV": 0.69, "least_direct_gap_at": "near k = (0.28, 0.15, 0.18)", "band_gap_with_spin_orbit_eV": 0.29, "least_direct_gap_with_spin_orbit_eV": 0.68}, "ground_state": {"method": "r²SCAN+rVV10", "program": "dft", "energy_above_hull_meV_per_atom": 65, "band_gap_eV": 0.29, "band_gap_with_spin_orbit_eV": 0.26, "magnetic_order": "none"}, "notes_on_the_results": {"on_the_method": {"known_error": "In our tests on 27 semiconductors to which it gave under 1 eV, HSE06 missed the measured gap by 0.2 eV on average."}}, "run_times": {"this_property": ["HSE06 single point with band energies, 4 runs (12 atoms): from 25 s (18 k-points, bands at 3 k-points) to 72 s (54 k-points, bands at 10 k-points) on 16 vCPUs (AMD EPYC), summing to 3.4 min.", "HSE06+SOC single point with band energies (12 atoms, 18 k-points, bands at 3 k-points): 96 s on 32 vCPUs (AMD EPYC).", "Together these used 1.8 vCPU-hours."]}}